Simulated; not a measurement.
{"formula": "ScCuAu4Al2", "space_group": "R-3m", "property": "relaxed structure and formation energy", "method": {"name": "r²SCAN", "program": "our DFT code", "known_error": "On alloys and other crystals with few anions or none in our tests, it missed measured formation enthalpies by 0.05 eV per atom and volumes by 1.5% on average. Its competing phases and elements may have used any of our builds. Put on one zero, their energies agreed within 0.13 meV per atom in nine of ten, but about one magnetic run in fifty ended in another state."}, "notes": ["A learned potential took the relaxation's first steps, and DFT finished it. No distortion of lower symmetry was looked for, except any that an order of spins or orbitals brings, so the crystal may be unstable against one.", "The values with spin–orbit coupling rest on a further run, with no atom moved. All the others leave it out. In our tests on six compounds, our DFT code and VASP differed by 0.01 eV per atom on average in the coupling's effect on the formation energy.", "The hull is built from a list of measured and predicted phases of these elements, in the same method. Most of those were relaxed by a learned potential and then loosely by DFT, which in a few left the potential's cell as it was.", "In our tests the cohesive energies of 22 transition metals missed by 0.4 eV per atom on average, and a compound carries its elements' errors in proportion.", "The states at the Fermi level are averaged over about 0.1 eV.", "A label such as Au1 counts that element's sites, in the structure's order.", "The formation energy is relative to hcp Sc (ferromagnetic in r²SCAN, unlike the real metal; the moments lower that metal by about 40 meV per Sc atom), fcc Cu, fcc Au and fcc Al.", "Our list of phases has no other structure of this formula, so none was compared."], "structure": {"cell": {"a": 4.406, "c": 23.823}, "sites": [["Sc", "3a", 0, 0, 0], ["Cu", "3b", 0, 0, 0.5], ["Au", "6c", 0, 0, 0.1285], ["Au", "6c", 0, 0, 0.3891], ["Al", "6c", 0, 0, 0.2449]], "relaxed_in": "r²SCAN", "before_relaxation": {"source": "a calculated one from the Alexandria database", "space_group": "R-3m", "cell": {"a": 4.436, "c": 24.246}, "sites": [["Sc", "3a", 0, 0, 0], ["Cu", "3b", 0, 0, 0.5], ["Au", "6c", 0, 0, 0.1288], ["Au", "6c", 0, 0, 0.3885], ["Al", "6c", 0, 0, 0.2448]]}}, "values": {"formation_energy_eV_per_atom": -0.457, "energy_above_hull_meV_per_atom": 85, "cohesive_energy_eV_per_atom": 4.06, "band_gap_eV": 0.0, "states_at_fermi_level_per_eV_per_atom": 0.37, "unenhanced_sommerfeld_coefficient_mJ_per_K2_per_mol_of_atoms": 0.87, "density_g_per_cm3": 11.82, "volume_Å3_per_atom": 16.69, "magnetic_order": "none", "formation_energy_with_spin_orbit_eV_per_atom": -0.477, "band_gap_with_spin_orbit_eV": 0.0, "states_at_fermi_level_with_spin_orbit_per_eV_per_atom": 0.37, "dimensions_of_bonding": 3, "is_polar": false, "nearest_neighbours_Å": {"Cu–Au": 2.64, "Au–Al": 2.66, "Sc–Au": 2.87}, "neighbours": {"Sc": "8 Au (6 at 2.87 and 2 at 3.06 Å) and 6 Al at 3.30 Å", "Cu": "8 Au (2 at 2.64 and 6 at 2.70 Å) and 6 Al at 3.15 Å", "Au1": "3 Cu at 2.70 Å, 4 Al (3 at 2.72 and 1 at 2.77 Å), 1 Sc at 3.06 Å and 6 Au (3 at 3.08 and 3 at 3.13 Å)", "Au2": "1 Cu at 2.64 Å, 4 Al (3 at 2.66 and 1 at 3.43 Å), 3 Sc at 2.87 Å and 3 Au at 3.08 Å", "Al": "8 Au (7 at 2.66 to 2.77 and 1 at 3.43 Å), 3 Cu at 3.15 Å and 3 Sc at 3.30 Å"}, "lowest_mixture_of_other_formulas": [{"formula": "ScAu2", "space_group": "I4/mmm", "share_of_atoms": 0.375, "formation_energy_eV_per_atom": -0.874, "structure_is_from": "the Materials Project"}, {"formula": "Cu2AuAl", "space_group": "Pmmn", "share_of_atoms": 0.25, "formation_energy_eV_per_atom": -0.245, "structure_is_by_analogy": true}, {"formula": "Au7Al4", "space_group": "P2_1/m", "share_of_atoms": 0.206, "formation_energy_eV_per_atom": -0.349, "structure_is_from": "our own calculations"}, {"formula": "AuAl2", "space_group": "Fm-3m", "share_of_atoms": 0.169, "formation_energy_eV_per_atom": -0.483, "structure_is_from": "the Materials Project"}], "energy_above_that_mixture_meV_per_atom": 85}, "notes_on_the_results": {"notes": ["No lower state came from starting with parallel or opposed spins."]}, "run_times": {"relaxation_and_ground_state": ["The learned potential PET-MAD, first guess at the structure, which DFT may not use (8 atoms): 16 s on 4 vCPUs (Intel Xeon).", "Our DFT code, r²SCAN single point, 7 runs: from 6 s (8 atoms, 256 k-points, spin-polarised, light settings) to 17 s (8 atoms, 864 k-points) on 4 vCPUs (AMD EPYC), summing to 68 s.", "Our DFT code, r²SCAN single point, 2 runs (16 atoms, 128 k-points, spin-polarised, light settings): 10 to 15 s each on 16 vCPUs (AMD EPYC).", "Our DFT code, r²SCAN relaxation (8 atoms, 338 k-points, 6 steps): 8 s on 16 vCPUs (AMD EPYC).", "Our DFT code, r²SCAN single point with band energies (8 atoms, 392 k-points, bands at 180 k-points): 11 s on 16 vCPUs (Intel Xeon).", "Our DFT code, r²SCAN single point with density of states (8 atoms, 196 k-points, 1,568-point k-mesh for the density of states): 13 s on 4 vCPUs (AMD EPYC).", "Our DFT code, r²SCAN+SOC single point with density of states (8 atoms, 196 k-points, 1,568-point k-mesh for the density of states): 22 s on 16 vCPUs (Intel Xeon).", "Together these used 24 vCPU-minutes."]}}